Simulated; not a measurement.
{"formula": "K4NaCuO2Se", "space_group": "P4/mmm", "property": "relaxed structure and formation energy", "method": {"name": "r²SCAN+rVV10", "program": "dft"}, "notes": ["A learned potential took the relaxation's first steps, and DFT finished it. No distortion of lower symmetry was looked for, except any that an order of spins or orbitals brings, so the crystal may be unstable against one.", "The hull is built from a list of measured and predicted phases of these elements, in the same method. Most of those were relaxed by a learned potential and then loosely by DFT, which in a few left the potential's cell as it was.", "In our tests the cohesive energies of 22 transition metals missed by 0.4 eV per atom on average, and a compound carries its elements' errors in proportion.", "Our list of phases has no other structure of this formula, so none was compared.", "r²SCAN binds monovalent Cu in oxides too weakly against divalent Cu and the metal, by about 0.1 eV for each Cu atom in our test against measurement. So it makes Cu₂O unstable against CuO and Cu, though the real one is stable.", "r²SCAN+rVV10 puts Cu's and Ag's filled d levels too high, so such a compound's gap is typically 0.6 to 1.1 eV too narrow, and can close."], "structure": {"cell": {"a": 5.329, "c": 8.046}, "sites": [["K", "4i", 0, 0.5, 0.2516], ["Na", "1a", 0, 0, 0], ["Cu", "1b", 0, 0, 0.5], ["O", "2g", 0, 0, 0.2784], ["Se", "1c", 0.5, 0.5, 0]], "relaxed_in": "r²SCAN+rVV10", "before_relaxation": {"source": "a calculated one from the Open Quantum Materials Database", "space_group": "P4/mmm", "cell": {"a": 5.341, "c": 8.149}, "sites": [["K", "4i", 0, 0.5, 0.2511], ["Na", "1a", 0, 0, 0], ["Cu", "1b", 0, 0, 0.5], ["O", "2g", 0, 0, 0.2796], ["Se", "1c", 0.5, 0.5, 0]]}}, "values": {"formation_energy_eV_per_atom": -1.231, "energy_above_hull_meV_per_atom": 32, "cohesive_energy_eV_per_atom": 3.16, "band_gap_eV": 1.39, "gap_is_direct": false, "least_direct_gap_eV": 1.41, "density_g_per_cm3": 2.57, "volume_Å3_per_atom": 25.38, "magnetic_order": "none", "dimensions_of_bonding": 3, "is_polar": false, "nearest_neighbours_Å": {"Cu–O": 1.78, "Na–O": 2.24, "K–O": 2.67, "K–Se": 3.35}, "neighbours": {"K": "2 O at 2.67 Å (171° apart), 2 Cu at 3.33 Å, 2 Na at 3.35 Å and 2 Se at 3.35 Å", "Na": "2 O at 2.24 Å (180° apart)", "Cu": "2 O at 1.78 Å (180° apart)", "O": "1 Cu at 1.78 Å, 1 Na at 2.24 Å and 4 K at 2.67 Å [OCuNaK₄ octahedron, angles 85 to 95°]", "Se": "8 K at 3.35 Å [SeK₈ cube]"}, "shortest_distances_of_other_pairs_Å": {"K–K": 3.77}, "lowest_mixture_of_other_formulas": [{"formula": "K5CuO2Se", "space_group": "P4/mmm", "share_of_atoms": 0.667, "formation_energy_eV_per_atom": -1.257, "structure_is_from": "Alexandria"}, {"formula": "KNa2CuO2", "space_group": "Pnnm", "share_of_atoms": 0.222, "formation_energy_eV_per_atom": -1.255, "structure_is_from": "Alexandria"}, {"formula": "KNaSe", "space_group": "Pnma", "share_of_atoms": 0.111, "formation_energy_eV_per_atom": -1.317, "structure_is_from": "the Materials Project"}], "energy_above_that_mixture_meV_per_atom": 32}, "notes_on_the_results": {"notes": ["The formation energy is relative to bcc K, bcc Na, fcc Cu, O₂ molecules and trigonal Se.", "No moments survive from a start with parallel spins.", "The band gap is indirect, from Z to Γ. The least direct gap lies at Γ."], "on_the_method": {"known_error": "On compounds with a large volume per atom in our tests, it missed measured formation enthalpies by 0.06 eV per atom and volumes by 1.7% on average. Its competing phases and elements may have used any of our builds. Put on one zero, their energies agreed within 0.13 meV per atom in nine of ten, but about one magnetic run in fifty ended in another state."}}, "run_times": {"relaxation_and_ground_state": ["The learned potential PET-MAD, first guess at the structure, which DFT may not use (9 atoms): 13 s on 4 vCPUs (AMD EPYC).", "r²SCAN+rVV10 single point, 2 runs (9 atoms): 12 s (36 k-points, spin-polarised) and 17 s (245 k-points) on 4 vCPUs (Intel Xeon).", "r²SCAN+rVV10 relaxation (9 atoms, 36 k-points, 5 steps): 14 s on 4 vCPUs (Intel Xeon).", "r²SCAN+rVV10 single point with band energies, 3 runs (9 atoms, 36 k-points): from 7 s (bands at 12 k-points) to 24 s (bands at 46 k-points) on 4 vCPUs (Intel Xeon), summing to 43 s.", "Together these used 6.6 vCPU-minutes."]}}